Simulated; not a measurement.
{"formula": "NbTe2", "space_group": "C2/m", "property": "surface energy and work function", "of": {"face": "(1 0 -1)", "termination": "Te, with Nb at 1.37 Å beneath it as cut"}, "method": {"name": "r²SCAN+rVV10 on a slab", "program": "dft", "known_error": "In our r²SCAN tests, work functions were 0.2 eV too low on average and up to 0.7 (37 faces of 16 crystals), and five elements' mean surface energies within 21% of measurement; compounds' are untested."}, "notes": ["The surface stress is rough: in our test on one face of a metal, it went from 0.8 to 1.9 N/m with the mesh and the thickness.", "Layers, chains or molecules can stay where the learned potential left them, with forces under the limit, so the outer atoms' moves are unsure.", "The cut isn't flat, but goes round some atoms.", "The cut breaks 3.8 Nb–Te (2.92 Å) bonds per nm², for the two new faces together.", "The slab is bare and stoichiometric. A learned potential (PET-OMat) chose its cut and starting positions, from which r²SCAN+rVV10 relaxed it. A reconstruction may have been missed, and no other thickness was tried.", "The values leave out spin–orbit coupling."], "values": {"surface_energy_J_per_m2": 0.44, "work_function_eV": 5.04, "tensile_surface_stress_averaged_over_directions_N_per_m": 0.6, "outer_atoms_move_out_from_slab_middle_A": {"Te": -0.09}}, "structure": {"cell": {"a": 14.747, "b": 3.677, "c": 9.447, "beta": 110.58}, "sites": [["Nb", "2a", 0, 0, 0], ["Nb", "4i", 0.362, 0, 0.7107], ["Te", "4i", 0.0041, 0, 0.3067], ["Te", "4i", 0.2956, 0, 0.381], ["Te", "4i", 0.3516, 0, 0.9874]], "relaxed_in": "r²SCAN+rVV10", "starting_structure": "a measured one from the Crystallography Open Database", "slab": {"atoms": 27, "thickness_A": 13.5, "surface_cell": {"a": 3.68, "b": 14.45, "gamma": 90.0}}}, "ground_state": {"method": "r²SCAN+rVV10", "program": "dft", "energy_above_hull_meV_per_atom": 0, "magnetic_order": "none"}, "run_times": {"this_property": ["The learned potential PET-OMat, first guess at the structure, which DFT may not use (9 atoms): 12 s on 4 vCPUs (AMD EPYC).", "The learned potential PET-OMat, screening and relaxations of candidate slabs, 3 runs (at most 112 atoms): from 50 s (1 face) to 2.5 min (14 faces) on 16 vCPUs, summing to 4.2 min.", "r²SCAN+rVV10 relaxation in a fixed cell, 3 runs (cell with vacuum): from 86 s (18 atoms, 40 k-points, 3 steps) to 9.7 min (27 atoms, 30 k-points, 6 steps) on 16 vCPUs (AMD EPYC), summing to 15 min.", "r²SCAN+rVV10 single point, 6 runs: from 22 s (9 atoms, 900 k-points) to 2.6 min (27 atoms, 60 k-points, cell with vacuum) on 16 vCPUs (AMD EPYC), summing to 6.1 min.", "Together these used 6.8 vCPU-hours.", "These runs were for 3 cuts of its faces together."]}}